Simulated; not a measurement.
{"formula": "TiPO4", "space_group": "Pnma", "property": "electric field gradients and quadrupole couplings", "method": {"name": "r²SCAN+U (U = 1.4 eV on Ti)", "program": "dft", "known_error": "In our tests on 74 crystals, none a known magnet or with a U, 83 quadrupole couplings lay typically 10% from the measured ones, but small ones can be far off, and in four salts with nearly degenerate d orbitals Fe's Mössbauer splittings were mostly 1.6 to 3 times too large."}, "notes": ["The gradients are for atoms at rest. Vzz is the tensor's principal value of largest size. A coupling is the size of eQVzz/h, for the isotope's tabulated quadrupole moment Q (Stone, IAEA, INDC(NDS)-0833, 2021). A site's number counts its element's sites in the structure's order.", "The gradients are those of the magnetic state, whose order, uneven filling of the orbitals or slight distortion can give a site a gradient or an asymmetry that the structure's symmetry forbids. Where it makes a site's atoms differ, the largest is given. An NQR line leaves out the hyperfine field of that order, which would split it.", "The remaining notes are on the crystal's structure and ground state.", "r²SCAN+U can choose the wrong magnetic order, or give one to a crystal that really has none.", "A U can give moments to a compound with one d electron that really has none, as it does the metal SrVO₃, and VO₂, whose ions really pair."], "caution": "Some of these results are doubtful; see the notes after them.", "structure": {"cell": {"a": 9.823, "b": 5.907, "c": 4.958}, "sites": [["Ti", "4c", 0.2334, 0.25, 0.0473], ["P", "4c", 0.4085, 0.25, 0.6159], ["O", "4c", 0.0618, 0.25, 0.8454], ["O", "4c", 0.3754, 0.25, 0.3161], ["O", "8d", 0.1604, 0.5463, 0.2626]], "relaxed_in": "r²SCAN+U (U = 1.4 eV on Ti)", "starting_structure": "a calculated one from the Materials Project"}, "values": {"sites": {"Ti": {"Vzz_1e21_V_per_m2": 2.0, "asymmetry": 0.62, "Vzz_axis": "towards a neighbouring O", "isotope": "49Ti", "quadrupole_coupling_size_MHz": 11.9, "highest_NQR_line_MHz": 2.45}, "P": {"Vzz_1e21_V_per_m2": -1.51, "asymmetry": 0.96}, "O1": {"Vzz_1e21_V_per_m2": 9.0, "asymmetry": 0.02, "isotope": "17O", "quadrupole_coupling_size_MHz": 5.57, "highest_NQR_line_MHz": 1.67}, "O2": {"Vzz_1e21_V_per_m2": 8.96, "asymmetry": 0.06, "isotope": "17O", "quadrupole_coupling_size_MHz": 5.54, "highest_NQR_line_MHz": 1.66}, "O3": {"Vzz_1e21_V_per_m2": 7.85, "asymmetry": 0.71, "isotope": "17O", "quadrupole_coupling_size_MHz": 4.86, "highest_NQR_line_MHz": 1.35}}}, "ground_state": {"method": "r²SCAN+U", "program": "dft", "energy_above_hull_meV_per_atom": 35, "magnetic_order": "ferromagnetic", "kind_of_order_is_decided_in_this_method": false}, "notes_on_the_results": {"notes": ["Where the asymmetry is near 1, Vzz's sign and axis say little.", "The remaining notes are on the crystal's structure and ground state.", "The crystal lies 35 meV per atom above another structure of this formula, a measured one (COD 8103856) in space group Cmcm.", "The magnetic order is undecided, since the lowest states are too close to rank with confidence.", "The gap depends on the order: in r²SCAN+U and on the same k-points, another state, with opposed spins and no net moment, has a gap that is 0.17 eV wider.", "The electrons with a U may settle in several states, and this is the lowest that a search found in this cell."]}, "run_times": {"this_property": ["r²SCAN+U single point with electric field gradients (24 atoms, 192 k-points, spin-polarised): 45 s on 16 vCPUs (Intel Xeon)."]}}